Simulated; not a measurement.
{"formula": "Mo3Sb7", "space_group": "Im-3m", "property": "sound speeds, the Debye temperature, and rough estimates of the thermal conductivity", "method": {"name": "Christoffel's equation for sound, starting from the crystal as relaxed in revPBE+D3", "program": "dft", "run_in": "revPBE+D3", "by_quantity": ["Debye temperature, longitudinal speed of sound, transverse speed of sound: revPBE+D3, from the elastic constants"], "in_general": "The elastic constants, from strained cells in the ground state's own method, give the speeds and the Debye temperature. Cahill's model gives the conductivity of a glass, and Slack's formula a rough one for the crystal, with no scattering calculated and the anharmonicity guessed from Poisson's ratio. In our test on 51 measured crystals, with r²SCAN's elastic constants, Slack's was typically off by a factor of 2.6, either way. The ground state's own program gives the stresses. Our own scripts fit the elastic constants to them, and apply the published formulas."}, "values": {"longitudinal_sound_speed_of_a_polycrystal_in_km/s": 4.83, "shear_sound_speed_of_a_polycrystal_in_km/s": 2.61, "Debye_mean_of_the_sound_speeds_in_km/s": 2.91, "highest_sound_speed_in_any_direction_in_km/s": 4.95, "lowest_sound_speed_in_any_direction_in_km/s": 2.38, "acoustic_impedance_of_a_polycrystal_in_MRayl": 43.1, "Debye_temperature_from_the_elastic_constants_in_K": 313, "least_lattice_thermal_conductivity_at_300_K_by_Cahill's_model_in_W/(m_K)": 0.68, "lattice_thermal_conductivity_at_300_K_by_Slack's_formula_in_W/(m_K)": null}, "structure": {"cell": {"a": 9.466}, "sites": [["Mo", "12e", 0.3424, 0, 0], ["Sb", "12d", 0.25, 0, 0.5], ["Sb", "16f", 0.1619, 0.1619, 0.1619]], "relaxed_in": "revPBE+D3", "starting_structure": "a calculated one from the Alexandria database"}, "notes_on_the_results": {"notes": ["Sound, from the elastic constants by the DFT code's revPBE+D3: in a polycrystal 4.83 km/s lengthwise and 2.61 in shear, from a bulk modulus of 128 GPa, a shear modulus of 60.7 GPa and a density of 8.93 g/cm³. Its acoustic impedance is 43.1 MRayl.", "The three waves' speeds in km/s are 4.67, 2.77 and 2.77 along a. Over all directions they range from 2.38 to 4.95.", "Debye temperature: 313 K, from a mean speed of 2.91 km/s, which is over the single crystal's directions and weights the slowest waves most.", "Cahill's model gives 0.68 W/(m K) at 300 K for the conductivity that its lattice would have as a glass, which is roughly the least that it could have.", "In revPBE+D3 it is a metal, whose electrons carry and scatter heat, so Slack's estimate is left out."]}, "run_times": {"this_calculation": ["revPBE+D3 relaxation in a fixed cell for the elastic constants, 2 runs (20 atoms, 9×9×9 k-mesh): 2.5 min (7 steps) and 2.6 min (6 steps) on 16 vCPUs (AMD EPYC)."]}}